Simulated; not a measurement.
{"formula": "ZrIrBi", "space_group": "F-43m", "property": "orbital make-up of the electronic states", "method": {"name": "r²SCAN, with Löwdin's projections of the states", "program": "our DFT code", "known_error": "In our tests on 61 crystals, our DFT code and VASP agreed within 0.05 eV on a centre and 1 point on a share nine times in ten, but another choice of orbitals often changes a share by 10 to 60% of itself, and typically moves a centre by 0.1 eV, or by 0.3 for an early metal's d and 0.7 for a metal's p."}, "notes": ["Our DFT code projects the states on free atoms' orbitals, made orthogonal by Löwdin's method, and our own script averages over energy, so counts and shares are approximate.", "A shell's centre is the mean energy of the middle 80% of its filled states, over all its element's atoms, and its marks are the means around their 10% and 90% points. Its count includes its share of the bonds, so a formally empty shell has one too.", "Energies are from the valence-band top, and states are counted down to −12 eV, or −17 for Zr 4d, Bi 6s and Bi 6p. A shell may have gaps between its marks, so its centre is a mean and needn't be a level. Weight in a distant band can pull a mark far out, and the centre too.", "The shares of the highest filled and the lowest empty state are means over any states that are degenerate with them. Those within 0.3 eV can differ, since a flatter band nearby can outweigh that state.", "These states are calculated without spin–orbit coupling, which would split Bi 6p and Ir 5d.", "The remaining notes are on the crystal's structure and ground state.", "Without spin–orbit coupling, the gap in r²SCAN of a compound of Pb, Bi or Po can be far wider than the real one, as it is in PbTe and Bi₂Te₃.", "With spin–orbit coupling a gap in r²SCAN is usually too narrow, so it needn't be nearer the real one than the gap without."], "caution": "Some of these results are doubtful; see the notes after them.", "values": {"filled_shells": {"Zr 4d": {"electrons_per_atom": 3.0, "centre_eV": -2.1, "lower_mark_eV": -5.4, "upper_mark_eV": -0.4}, "Ir 5d": {"electrons_per_atom": 8.1, "centre_eV": -2.64, "lower_mark_eV": -4.3, "upper_mark_eV": -1.2}, "Bi 6s": {"electrons_per_atom": 1.6, "centre_eV": -11.52, "lower_mark_eV": -11.9, "upper_mark_eV": -7.9}, "Bi 6p": {"electrons_per_atom": 3.5, "centre_eV": -3.4, "lower_mark_eV": -5.4, "upper_mark_eV": -0.7}}, "shares_within_0.3_eV_of_the_valence_band_top_percent": {"Zr 4d": 64, "Bi 6p": 15, "Ir 5d": 14, "the rest": 7}, "shares_within_0.3_eV_of_the_conduction_band_bottom_percent": {"Bi 6s": 38, "Zr 4d": 12, "Ir 5d": 3, "Bi 6p": 1, "the rest": 46}, "shares_of_the_highest_filled_state_percent": {"Zr 4d": 85, "Bi 6p": 8, "the rest": 7}, "shares_of_the_lowest_empty_state_percent": {"Bi 6s": 46, "the rest": 54}}, "structure": {"cell": {"a": 6.443}, "sites": [["Zr", "4a", 0, 0, 0], ["Ir", "4c", 0.25, 0.25, 0.25], ["Bi", "4b", 0.5, 0.5, 0.5]], "relaxed_in": "r²SCAN", "starting_structure": "a calculated one, made by putting other elements into a structure from the Materials Project or the Crystallography Open Database and relaxing it with the learned potential PET-OMat"}, "ground_state": {"method": "r²SCAN", "program": "our DFT code", "energy_above_hull_meV_per_atom": 0, "magnetic_order": "none"}, "notes_on_the_results": {"notes": ["At the conduction-band bottom the band is so light that few k-points lie near it, so the shares within 0.3 eV of it may be off by 10 points.", "The rest of the states lies in shells that aren't named, such as most elements' outer s, or in no orbital, as between the atoms. At the conduction-band bottom it is so large that the named shells are a poor description. Most metals' empty p shells aren't projected on, so their neighbours' counts and shares take in part of that weight."]}, "run_times": {"this_property": ["Our DFT code, r²SCAN single point with density of states (3 atoms, 8×8×8 k-mesh, 15×15×15 k-mesh for the density of states): 11 s on 4 vCPUs (AMD EPYC)."]}}